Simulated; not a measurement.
{"formula": "Sc3PdGa2AlGe2", "space_group": "Amm2", "property": "orbital make-up of the electronic states", "method": {"name": "r²SCAN, with Löwdin's projections of the states", "program": "our DFT code", "known_error": "In our tests on 61 crystals, our DFT code and VASP agreed within 0.05 eV on a centre and 1 point on a share nine times in ten, but another choice of orbitals often changes a share by 10 to 60% of itself, and typically moves a centre by 0.1 eV, or by 0.3 for an early metal's d and 0.7 for a metal's p."}, "notes": ["Our DFT code projects the states on free atoms' orbitals, made orthogonal by Löwdin's method, and our own script averages over energy, so counts and shares are approximate.", "A shell's centre is the mean energy of the middle 80% of its filled states, over all its element's atoms, and its marks are the means around their 10% and 90% points. Its count includes its share of the bonds, so a formally empty shell has one too.", "Energies are from the Fermi level, and states are counted down to −12 eV, or −17 for Sc 3d, Ga 4s, Ga 4p, Al 3p, Ge 4s and Ge 4p. A shell may have gaps between its marks, so its centre is a mean and needn't be a level. Weight in a distant band can pull a mark far out, and the centre too.", "Densities of states are of both spins, and are converged to about 5%, except beside narrow peaks and in dips. Those at the Fermi level are averaged over about 0.1 eV, so beside a steep edge they take in its tail.", "The rest of the states lies in shells that aren't named, such as most elements' outer s, or in no orbital, as between the atoms. Most metals' empty p shells aren't projected on, so their neighbours' counts and shares take in part of that weight.", "The d shell of Sc is wide enough to take in part of the neighbours' states, so its weight in the filled states and at the Fermi level can be too high."], "values": {"filled_shells": {"Sc 3d": {"electrons_per_atom": 1.9, "centre_eV": -2.33, "lower_mark_eV": -6.6, "upper_mark_eV": -0.3}, "Pd 4d": {"electrons_per_atom": 9.2, "centre_eV": -4.42, "lower_mark_eV": -5.7, "upper_mark_eV": -3.1}, "Ga 4s": {"electrons_per_atom": 1.1, "centre_eV": -7.43, "lower_mark_eV": -10.8, "upper_mark_eV": -2.5}, "Ga 4p": {"electrons_per_atom": 2.4, "centre_eV": -3.97, "lower_mark_eV": -9.1, "upper_mark_eV": -1.1}, "Al 3p": {"electrons_per_atom": 2.3, "centre_eV": -4.22, "lower_mark_eV": -9.4, "upper_mark_eV": -1.2}, "Ge 4s": {"electrons_per_atom": 1.3, "centre_eV": -9.52, "lower_mark_eV": -11.2, "upper_mark_eV": -4.9}, "Ge 4p": {"electrons_per_atom": 3.1, "centre_eV": -3.58, "lower_mark_eV": -7.0, "upper_mark_eV": -1.7}}, "states_at_the_fermi_level_per_eV_per_atom": 0.37, "mean_states_per_eV_per_atom_in_ranges_from_the_fermi_level": {"−1.5 to 0 eV": 0.29, "−0.3 to 0 eV": 0.43, "0 to 0.3 eV": 0.45, "0 to 1.5 eV": 0.63}, "shares_at_the_fermi_level_percent": {"Sc 3d": 58, "Ga 4p": 12, "Ge 4p": 8, "Pd 4d": 7, "Al 3p": 5, "Ga 4s": 3, "Ge 4s": 1, "the rest": 6}, "states_at_the_fermi_level_per_eV_per_atom_of_its_element": {"Sc 3d": 0.64, "Pd 4d": 0.22, "Ga 4s": 0.054, "Ga 4p": 0.21, "Al 3p": 0.16, "Ge 4s": 0.025, "Ge 4p": 0.13}}, "structure": {"cell": {"a": 4.062, "b": 11.708, "c": 6.589}, "sites": [["Sc", "2a", 0, 0, 0], ["Sc", "4d", 0, 0.2097, 0.3768], ["Pd", "2a", 0, 0, 0.5796], ["Ga", "4e", 0.5, 0.1242, 0.6975], ["Al", "2b", 0.5, 0, 0.3467], ["Ge", "4e", 0.5, 0.1629, 0.0838]], "relaxed_in": "r²SCAN", "starting_structure": "a calculated one from the Open Quantum Materials Database"}, "ground_state": {"method": "r²SCAN", "program": "our DFT code", "energy_above_hull_meV_per_atom": 15, "magnetic_order": "none"}, "notes_on_the_results": {"notes": ["Within 1.5 eV of the Fermi level the density of states, per eV and atom and averaged over about 0.1 eV, is highest (0.99) at +0.95 eV. Within 1.5 eV of the Fermi level it is lowest (0.14) at −0.80 eV."]}, "run_times": {"this_property": ["Our DFT code, r²SCAN single point with density of states (9 atoms, 324 k-points, 2,304-point k-mesh for the density of states): 38 s on 16 vCPUs (AMD EPYC)."]}}